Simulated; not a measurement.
{"material": "ZrZn₂ on 6H-SiC(0001)", "family": "contacts to silicon carbide", "design": {"semiconductor": "6H-SiC", "face": "(0001)", "contact": "ZrZn2"}, "name": "ZrZn₂ on 6H-SiC(0001)", "semiconductor": "6H-SiC", "semiconductor_face": "(0001)", "contact": "ZrZn2", "contact_structure": "relaxed from COD 1540924", "contact_space_group": "Fd-3m", "spin": "none, so any magnetic order is left out", "terminating_element": null, "segregated_element": null, "method": "Periodic cells of alternating semiconductor and contact, each with two interfaces and its own orientation of the contact, which takes the strain. The learned potential PET-MAD chose each cell's endings and arrangement. Our DFT code then relaxed all but the semiconductor's middle in r²SCAN (PAW, 480 eV). A barrier joins r²SCAN's Fermi level to the bulk's HSE06 band edges through the electrostatic potential in that middle, with spin–orbit coupling in the valence edge. It is the named face's, and the interface energy is the mean of that face's and the opposite one's. The interface energy is against the bulk semiconductor and the strained contact, whose strain energy is the learned potential's, at the chemical potentials given, which are in the middle of any range that is left free, and against the pure element for any added atoms. That with no reservoir has each cell at the potentials that favour it least, of those that the two crystals allow. A relaxation has settled once its forces are under 0.12 eV/Å and the next step promises under 0.03 eV, or once they are under 0.35 eV/Å and two steps have gained under 0.03 eV.", "check_against_measurements": {"summary": "This method failed its comparison with measurements on such contacts. Against 8 published barriers of cleanly laid or reacted contacts on bare 6H-SiC, it was 0.39 eV off (root mean square), and 0.18 eV too high on average. Seven more, on oxygen-covered 3C-SiC, were 0.71 eV too low. Over all 15, the difference between two contacts was 0.51 eV off, which is worse than the 0.41 eV of predicting none, and had the right sign in only 12 of 23 pairs that differ by 0.2 eV or more. Most compounds, and interface energies, are unchecked. The calculated gaps are 0.11 to 0.14 eV under the measured ones in Hara's thesis (Kyoto University). So these values are this method's, and aren't known to be a real contact's.", "properties": {}}, "notes": ["with one cell, the barrier is that of the arrangement found, and another search could give a different one", "on this polar face the barrier is rough, as the potential's slope in the semiconductor's middle is followed in a straight line to the face", "every interface is clean and at 0 K; the search lets the outer 3 to 4 Å of each crystal mix, which for a reactive metal can take up most or all of the contact, as that may be only 11 Å thick", "the search is short and can miss the lowest arrangement, and the barriers have no image lowering or band bending", "the k-mesh is shifted to leave out the zone's centre, so states at a band's very edge aren't sampled; a negative barrier means that the Fermi level lies in the band, and its size is rough", "VASP supplied the band edges' small steps from the k-mesh to the true extrema, and the spin–orbit shift", "the search could add or remove outer atoms, so the element that meets the contact needn't be the one that usually ends this face"], "electron_barrier_eV": 0.7, "hole_barrier_eV": 2.21, "hse06_band_gap_eV": 2.91, "interface_energy_J_per_m2": 1.16, "interface_energy_with_no_reservoir_J_per_m2": 1.4, "values_are": "means over the cells", "cells_without_a_result": 0, "barrier_standard_error_eV": 0.27, "barrier_standard_error_is": "from the 0.27 eV by which such a contact's cells usually scatter", "chemical_potentials_against_the_elements_eV": {"Si": -0.36, "C": -0.36, "Zr": -0.5, "Zn": -0.25}, "cells": [{"contact_face": "(111)", "contact_strains_percent": [2.7, 2.7], "area_angstrom2": 24.6, "formula": "C27Si27Zn13Zr8", "electron_barrier_eV": 0.7, "hole_barrier_eV": 2.21, "interface_energy_J_per_m2": 1.16, "rough_electron_barrier_at_the_opposite_face_eV": 1.09, "k_mesh": [6, 6, 1], "largest_force_eV_per_angstrom": 0.062, "relaxation_settled": true, "thickest_mixed_layer_angstrom": 0.0, "contact_atoms": 21, "contact_atoms_over_3.6_angstrom_from_the_semiconductors": 15, "structure_from_the_learned_potential": {"lattice_angstrom": [[0.0, 5.329, 0.0], [-4.615, -2.664, 0.0], [0.003, 0.019, 37.315]], "species": ["Zn", "Zn", "Zn", "Zr", "Zn", "Zr", "C", "C", "C", "Si", "Si", "Si", "C", "C", "C", "Si", "Si", "Si", "C", "C", "C", "Si", "Si", "Si", "C", "C", "C", "Si", "Si", "Si", "C", "C", "C", "Si", "Si", "Si", "C", "C", "C", "Si", "Si", "Si", "C", "C", "C", "Si", "Si", "Si", "C", "C", "C", "Si", "Si", "Si", "C", "C", "C", "Si", "Si", "Si", "Zr", "Zn", "Zr", "Zn", "Zn", "Zn", "Zr", "Zn", "Zr", "Zn", "Zn", "Zn", "Zr", "Zn", "Zr"], "cartesian_positions_angstrom": [[-0.78, 1.322, -14.379], [-3.071, 2.671, -14.377], [-0.755, 3.981, -14.38], [-3.073, -0.005, -12.424], [-1.533, 2.661, -12.344], [-4.616, 2.66, -11.944], [-1.545, 0.852, -10.406], [-3.106, -1.755, -10.406], [-4.583, 0.899, -10.405], [-0.011, 1.816, -9.754], [-1.57, 4.409, -9.754], [-3.037, 1.763, -9.754], [-0.007, 1.777, -7.869], [-1.538, 4.434, -7.87], [-3.073, 1.78, -7.87], [-0.001, -0.001, -7.242], [-3.078, -0.001, -7.236], [-1.539, 2.664, -7.225], [-3.078, -0.001, -5.348], [-0.001, -0.0, -5.35], [-1.54, 2.664, -5.342], [-0.0, 1.775, -4.717], [-1.538, 4.442, -4.717], [-3.078, 1.776, -4.717], [0.0, 1.776, -2.831], [-1.538, 4.441, -2.831], [-3.077, 1.776, -2.831], [-1.538, 0.888, -2.204], [-3.077, -1.776, -2.204], [0.0, 3.553, -2.204], [-1.538, 0.888, -0.317], [-3.077, -1.776, -0.317], [0.0, 3.553, -0.317], [-3.077, 0.0, 0.314], [0.0, 0.0, 0.314], [-1.538, 2.664, 0.314], [-3.077, 0.0, 2.206], [0.0, 0.0, 2.206], [-1.538, 2.664, 2.206], [-1.538, 0.888, 2.831], [-3.077, -1.776, 2.831], [0.0, 3.553, 2.831], [-1.537, 0.89, 4.725], [-3.075, -1.778, 4.725], [-0.002, 3.552, 4.725], [0.005, 1.776, 5.345], [-1.54, 4.446, 5.346], [-3.08, 1.772, 5.345], [-4.607, -0.888, 7.243], [-3.083, 1.772, 7.243], [-1.541, 4.451, 7.243], [-1.539, 2.666, 7.834], [-4.615, 2.667, 7.865], [-3.077, 0.002, 7.895], [-1.54, 2.665, 9.702], [-4.618, 2.665, 9.783], [-3.078, 0.001, 9.816], [-1.511, 4.403, 10.39], [-0.048, 1.771, 10.389], [-3.06, 1.821, 10.392], [-3.074, 0.002, 12.376], [-1.535, 2.667, 12.584], [-4.612, 2.665, 12.657], [-0.017, 2.666, 14.758], [-2.295, 1.362, 14.756], [-2.286, 3.984, 14.758], [-4.612, 2.673, 16.144], [-3.071, 0.008, 16.784], [-1.533, 2.671, 17.324], [-3.842, -1.324, 18.832], [-3.841, 1.343, 18.835], [-1.53, 0.009, 18.834], [-1.534, 2.676, 20.375], [-4.609, 2.677, 20.888], [-3.071, 0.012, 21.493]]}, "structure_relaxed_in_r2scan": {"lattice_angstrom": [[0.0, 5.329, 0.0], [-4.615, -2.664, 0.0], [-0.01, 0.015, 37.34]], "species": ["Zn", "Zn", "Zn", "Zr", "Zn", "Zr", "C", "C", "C", "Si", "Si", "Si", "C", "C", "C", "Si", "Si", "Si", "C", "C", "C", "Si", "Si", "Si", "C", "C", "C", "Si", "Si", "Si", "C", "C", "C", "Si", "Si", "Si", "C", "C", "C", "Si", "Si", "Si", "C", "C", "C", "Si", "Si", "Si", "C", "C", "C", "Si", "Si", "Si", "C", "C", "C", "Si", "Si", "Si", "Zr", "Zn", "Zr", "Zn", "Zn", "Zn", "Zr", "Zn", "Zr", "Zn", "Zn", "Zn", "Zr", "Zn", "Zr"], "cartesian_positions_angstrom": [[-0.767, 1.341, -14.394], [-3.057, 2.657, -14.389], [-0.772, 3.981, -14.388], [-3.079, -0.003, -12.437], [-1.528, 2.657, -12.35], [-4.613, 2.667, -11.984], [-1.544, 0.85, -10.4], [-3.106, -1.753, -10.399], [-4.581, 0.903, -10.399], [-0.009, 1.813, -9.762], [-1.565, 4.415, -9.761], [-3.042, 1.766, -9.762], [-0.01, 1.779, -7.869], [-1.538, 4.432, -7.868], [-3.071, 1.783, -7.868], [-0.001, 0.0, -7.245], [-3.078, 0.0, -7.244], [-1.539, 2.664, -7.227], [-3.077, -0.0, -5.347], [-0.0, -0.0, -5.348], [-1.539, 2.664, -5.337], [0.0, 1.775, -4.719], [-1.538, 4.442, -4.719], [-3.078, 1.776, -4.719], [0.0, 1.776, -2.831], [-1.538, 4.441, -2.831], [-3.077, 1.776, -2.831], [-1.538, 0.888, -2.204], [-3.077, -1.776, -2.204], [0.0, 3.553, -2.204], [-1.538, 0.888, -0.317], [-3.077, -1.776, -0.317], [0.0, 3.553, -0.317], [-3.077, 0.0, 0.314], [0.0, 0.0, 0.314], [-1.538, 2.664, 0.314], [-3.077, 0.0, 2.206], [0.0, 0.0, 2.206], [-1.538, 2.664, 2.206], [-1.538, 0.888, 2.831], [-3.077, -1.776, 2.831], [0.0, 3.553, 2.831], [-1.536, 0.891, 4.722], [-3.075, -1.778, 4.722], [-0.002, 3.553, 4.722], [0.007, 1.777, 5.345], [-1.54, 4.445, 5.344], [-3.078, 1.772, 5.344], [-4.603, -0.887, 7.238], [-3.077, 1.768, 7.237], [-1.54, 4.448, 7.238], [-1.535, 2.664, 7.841], [-4.612, 2.665, 7.854], [-3.073, 0.0, 7.898], [-1.532, 2.664, 9.702], [-4.61, 2.664, 9.751], [-3.071, 0.001, 9.829], [-1.494, 4.403, 10.405], [-0.045, 1.76, 10.405], [-3.059, 1.831, 10.405], [-3.07, -0.006, 12.405], [-1.538, 2.672, 12.601], [-4.6, 2.673, 12.679], [-0.03, 2.674, 14.789], [-2.299, 1.373, 14.791], [-2.291, 3.979, 14.8], [-4.619, 2.681, 16.174], [-3.08, 0.01, 16.813], [-1.546, 2.669, 17.35], [-3.85, -1.324, 18.854], [-3.852, 1.344, 18.853], [-1.54, 0.011, 18.853], [-1.54, 2.681, 20.387], [-4.618, 2.676, 20.905], [-3.078, 0.008, 21.539]]}}], "notes_on_the_results": {"notes": ["the search could add or remove atoms at the chemical potentials given, as if from a reservoir, and the interface energy includes what that gained; had the two crystals been their only source, with pure elements left over, the same cells would give 1.40 J/m², or less if those elements reacted in turn"]}, "run_times": ["structure search with the learned potential PET-MAD (75 atoms): 413 s on 16 vCPUs (AMD EPYC).", "r²SCAN relaxation in our DFT code (75 atoms): 94 s on 16 vCPUs (Intel Xeon).", "r²SCAN single point in our DFT code (75 atoms): 309 s on 16 vCPUs (Intel Xeon)."]}